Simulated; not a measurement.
{"formula": "CsNaNbF6", "space_group": "P-31c", "property": "effective masses", "method": {"name": "r²SCAN without spin–orbit coupling or phonons, as the bare bands' conductivity masses, averaged over each edge's carriers at 300 K", "program": "The DFT code and BoltzTraP2 26.3.1"}, "notes": ["A carrier's mass is the harmonic mean over directions.", "The distance to the next band is the least at one k-point, among the states within 0.1 eV of the edge.", "A density-of-states mass is that of one band with both spins which would hold as many carriers.", "The moments are held in their order, which a real crystal may have lost at 300 K. Another order, even of nearly the same energy, can halve or double a heavy mass.", "Values are capped at 50 mₑ. A heavier mass is only rough, and the interpolation's noise can make it far too light.", "Coordinates of k are in the reciprocal axes of the conventional cell.", "The remaining notes are on the crystal's structure and ground state.", "r²SCAN can choose the wrong magnetic order, or give one to a crystal that really has none."], "caution": "Some of these results are doubtful; see the notes after them.", "structure": {"cell": {"a": 5.911, "c": 12.275}, "sites": [["Cs", "2b", 0, 0, 0], ["Na", "2c", "1/3", "2/3", 0.25], ["Nb", "2d", "2/3", "1/3", 0.25], ["F", "12i", 0.0371, 0.3969, 0.6631]], "relaxed_in": "r²SCAN", "starting_structure": "a calculated one from the Alexandria database"}, "values": {"electron_mass_mₑ": "over 50", "electron_masses_by_direction_mₑ": {"in the ab plane": "over 50", "along c": "over 50"}, "electron_density_of_states_mass_mₑ": 31, "effective_density_of_conduction_states_at_300_K_per_cm3": 4.3e+21, "conduction_bottom_at": "M", "distance_to_the_next_conduction_band_of_its_spin_eV": 0.0, "distance_to_the_conduction_bottom_of_the_other_spin_eV": 0.45, "hole_mass_mₑ": "over 50", "hole_masses_by_direction_mₑ": {"in the ab plane": 46, "along c": "over 50"}, "hole_density_of_states_mass_mₑ": 23, "effective_density_of_valence_states_at_300_K_per_cm3": 2.8e+21, "valence_top_at": "near k = (0.67, −0.33, 0.07)", "distance_to_the_next_valence_band_of_its_spin_eV": 0.0, "distance_to_the_valence_top_of_the_other_spin_eV": "over 3"}, "ground_state": {"method": "r²SCAN", "program": "dft", "energy_above_hull_meV_per_atom": 33, "magnetic_order": "ferromagnetic", "kind_of_order_is_decided_in_this_method": false}, "notes_on_the_results": {"notes": ["Electrons, whose edge lies at M: 120 mₑ in the ab plane and 300 along c, with a harmonic mean of 150. Their density-of-states mass, that of one band with both spins which would hold as many carriers as all their valleys do, is 31.1 mₑ. At the edge's own wavevector, the next band of its spin lies 0.02 eV higher. Among the states within 0.1 eV of the edge, that vertical distance falls to zero. The other spin's edge lies about 0.45 eV higher.", "The valence band comes within 0.02 eV of its top at M too.", "Holes, whose edge lies at a point near k = (0.67, −0.33, 0.07): 45.9 mₑ in the ab plane and 1200 along c, with a harmonic mean of 68. Their band comes within 0.02 eV of that edge at M, where the gap counts as direct. Their density-of-states mass, that of one band with both spins which would hold as many carriers as all their valleys do, is 23.1 mₑ. Two bands of one spin meet at the edge, to within 5 meV. The other spin's edge lies about 5.46 eV lower.", "The gap of these bands, 0.87 eV, is well under HSE06's, 2.41, so their edges may be other states than the real ones, or have other shapes.", "A check of the slopes at some points suggests that the interpolation makes the electrons about 8% too heavy.", "The remaining notes are on the crystal's structure and ground state.", "The magnetic order is undecided, since the lowest states are too close to rank with confidence.", "Without a U, the gap in r²SCAN of a compound with moments on an open d shell can be several times too narrow."], "on_the_method": {"known_error": "We have no test on magnets or on bands as narrow as its electrons' and holes', whose masses depend strongly on the functional, and whose real carriers often hop as small polarons."}}, "run_times": {"this_property": ["r²SCAN single point with band energies, 5 runs (18 atoms, 147 k-points, spin-polarised): from 9 s (bands at 1 k-point) to 1.7 min (bands at 320 k-points) on 16 vCPUs, summing to 2.9 min.", "BoltzTraP2, band interpolation and Boltzmann transport (18 atoms, 10 bands, 28 irreducible k-points): 5 s on 4 vCPUs (AMD EPYC).", "Together these used 47 vCPU-minutes."]}}